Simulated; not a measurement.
{"formula": "BaSO4", "space_group": "Pnma", "property": "relaxed structure and ground state", "method": {"name": "vdW-DF-cx", "program": "VASP 6.6.1", "in_general": "The crystal is relaxed with density functional theory in VASP, a plane-wave PAW code, using vdW-DF-cx, a nonlocal van der Waals functional, with spin. DFT starts from a learned potential's guess (PET-MAD or PET-OMat) where that lies near the starting structure, and from the starting structure too where the guess goes far. A few collinear magnetic orders are tried wherever a moment survives, and the relaxation keeps the starting symmetry unless such an order lowers it. All this is at 0 K, for perfectly ordered crystals, without zero-point energy, spin–orbit coupling or a Hubbard U. VASP gives the energies, forces and stresses, and our own optimiser moves the atoms and the cell, with the stress corrected for the finite cutoff."}, "structure": {"cell": {"a": 8.867, "b": 5.416, "c": 7.139}, "sites": [["Ba", "4c", 0.184, 0.25, 0.1582], ["S", "4c", 0.0643, 0.25, 0.6908], ["O", "4c", 0.1883, 0.25, 0.5498], ["O", "4c", 0.4128, 0.25, 0.8958], ["O", "8d", 0.0813, 0.0259, 0.8135]], "relaxed_in": "vdW-DF-cx", "starting_structure": "a measured one from the Crystallography Open Database", "before_relaxation": {"space_group": "Pnma", "cell": {"a": 8.881, "b": 5.454, "c": 7.157}, "sites": [["Ba", "4c", 0.1845, 0.25, 0.1584], ["S", "4c", 0.0625, 0.25, 0.691], ["O", "4c", 0.1824, 0.25, 0.5501], ["O", "4c", 0.412, 0.25, 0.8927], ["O", "8d", 0.0806, 0.0301, 0.8111]]}}, "values": {"volume_Å3_per_atom": 14.29, "density_g_per_cm3": 4.52, "formation_energy_eV_per_atom": -2.357, "band_gap_eV": 6.32, "least_direct_gap_eV": 6.36, "magnetic_order": "none"}, "measured": ["Measured at 293 K: a = 8.881 Å, b = 5.454 Å and c = 7.157 Å (Paulsen et al., Zeitschrift für Kristallographie - New Crystal Structures, 2023; COD 8107510). The relaxed volume is 1.1% smaller. In the measured cell, the relaxed fractional coordinates put every atom within 0.06 Å of its measured place."], "notes_on_the_results": {"notes": ["Relaxed BaSO₄: space group Pnma, 24 atoms in the primitive cell, 14.29 Å³ per atom, 4.52 g/cm³", "Neighbours: Ba has 12 O at 2.76 to 3.31 Å. S has 4 O (1 at 1.48, 1 at 1.49 and 2 at 1.50 Å). O1 has 1 S at 1.49 Å and 3 Ba (1 at 2.80 and 2 at 3.04 Å). O2 has 1 S at 1.48 Å and 3 Ba (1 at 2.76 and 2 at 3.31 Å). O3 has 1 S at 1.50 Å and 3 Ba (2 at 2.79 and 1 at 2.89 Å). The shortest Ba–S distance is 3.50 Å.", "Formation energy: −2.357 eV per atom, from bcc Ba (space group Im-3m), orthorhombic S₈ (space group Fddd) and O₂ molecules.", "Magnetism: no moments survive from a start with parallel spins.", "Band gap (vdW-DF-cx): 6.32 eV, indirect, from a point near k = (0, 0, 0.33) to Γ. At their nearest, the two edges' k-points lie 0.29 Å⁻¹ apart. The least direct gap is 6.36 eV, at Γ. Here k is in the reciprocal axes of the conventional cell."]}, "run_times": {"this_calculation": ["The learned potential PET-MAD, first guess at the structure, which DFT may not use (24 atoms): 11 s on 4 vCPUs (Intel Xeon).", "VASP, vdW-DF-cx single point, 2 runs (24 atoms): 69 s (18 k-points, spin-polarised, light settings) and 2.4 min (72 k-points) on 32 vCPUs.", "The learned potential PET-OMat, finite-difference Hessian to precondition DFT's relaxation (24 atoms): 14 s on 4 vCPUs (Intel Xeon).", "VASP, vdW-DF-cx relaxation (24 atoms, 18 k-points, 4 steps): 4.0 min on 32 vCPUs (Intel Xeon).", "VASP, vdW-DF-cx single point with band energies (24 atoms, 36 k-points, bands at 81 k-points): 5.1 min on 32 vCPUs (Intel Xeon).", "Together these used 6.8 vCPU-hours."]}}